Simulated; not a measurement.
{"formula": "FeRuIrGa", "space_group": "F-43m", "property": "magnetocrystalline anisotropy and orbital moments", "method": {"name": "r²SCAN with spin–orbit coupling, by second variation with a local stand-in for r²SCAN's exchange–correlation kernel in the spins' response", "program": "dft", "known_error": "We haven't tested its orbital moments against measurements."}, "notes": ["Orbital moments are means over a site's atoms, within atomic spheres, in second variation, and positive where parallel to the atom's spin.", "The finest k-mesh has 729 points, with 43 empty bands and a smearing of 0.1 eV.", "The remaining notes are on the crystal's structure and ground state.", "r²SCAN can give a metal moments that are too large, or that the real one lacks, and can choose the wrong order."], "values": {"anisotropy_constant_MJ_per_m3": null, "spin_magnetisation_T": 0.91, "orbital_moments_μB": {"spins along a": {"Fe": 0.071, "Ru": 0.016, "Ir": 0.013}}}, "structure": {"cell": {"a": 5.989}, "sites": [["Fe", "4a", 0, 0, 0], ["Ru", "4c", 0.25, 0.25, 0.25], ["Ir", "4d", 0.75, 0.75, 0.75], ["Ga", "4b", 0.5, 0.5, 0.5]], "relaxed_in": "r²SCAN", "starting_structure": "a calculated one from the Alexandria database"}, "ground_state": {"method": "r²SCAN", "program": "dft", "energy_above_hull_meV_per_atom": 0, "magnetic_order": "ferromagnetic"}, "notes_on_the_results": {"notes": ["Spin–orbit coupling is added to the collinear state by second variation. In r²SCAN the spin moments within atomic spheres are Fe 3.31, Ru 0.56, Ir 0.38 μB.", "The crystal and its order are cubic, so to second order in the coupling no direction is favoured. The fourth-order constant that is left isn't calculated. In a metal it is usually some hundredths of a MJ/m³, but can be much more where an atom has a large orbital moment."]}, "run_times": {"this_property": ["r²SCAN single point with force-theorem magnetic anisotropy (4 atoms, 9×9×9 k-mesh, spin-polarised): 22 s on 4 vCPUs (AMD EPYC)."]}}